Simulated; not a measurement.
{"formula": "Na2HgNiF7", "space_group": "Imma", "property": "effective masses", "method": {"name": "r²SCAN+U without spin–orbit coupling or phonons, as the bare bands' conductivity masses, averaged over each edge's carriers at 300 K", "program": "The DFT code and BoltzTraP2 26.3.1"}, "notes": ["A carrier's mass is the harmonic mean over directions.", "The distance to the next band is the least at one k-point, among the states within 0.1 eV of the edge.", "Spin–orbit coupling on its heavy atoms can change the masses markedly.", "The moments are held in their order, which a real crystal may have lost at 300 K. Another order, even of nearly the same energy, can halve or double a heavy mass.", "Values are capped at 50 mₑ. A heavier mass is only rough, and the interpolation's noise can make it far too light.", "These masses can depend strongly on the U, and with the same U two codes differed by a quarter in one of our tests. Real carriers in such a crystal may hop as small polarons, which are left out.", "The remaining notes are on the crystal's structure and ground state.", "In our tests on five chlorides and bromides, the gap in r²SCAN with a U was up to 1.5 eV too narrow. We have tested no fluoride, whose gap may be several eV too narrow.", "r²SCAN+U can choose the wrong magnetic order, or give one to a crystal that really has none."], "caution": "Some of these results are doubtful; see the notes after them.", "structure": {"cell": {"a": 7.795, "b": 10.398, "c": 7.092}, "sites": [["Na", "4a", 0, 0, 0], ["Na", "4c", 0.25, 0.25, 0.25], ["Hg", "4b", 0, 0, 0.5], ["Ni", "4d", 0.25, 0.25, 0.75], ["F", "4e", 0, 0.25, 0.6942], ["F", "8h", 0, 0.1154, 0.2658], ["F", "16j", 0.2245, 0.1284, 0.9312]], "relaxed_in": "r²SCAN+U (U = 2.4 eV on Ni)", "starting_structure": "a guess, made by putting other elements into another crystal's structure, and relaxing or resizing it with learned potentials"}, "values": {"electron_mass_mₑ": 5.5, "electron_masses_by_direction_mₑ": {"along b": 2.6, "along c": 6.5, "along a": "over 50"}, "electron_density_of_states_mass_mₑ": 7.3, "effective_density_of_conduction_states_at_300_K_per_cm3": 4.9e+20, "distance_to_the_next_conduction_band_of_its_spin_eV": 0.06, "hole_mass_mₑ": 2.8, "hole_masses_by_direction_mₑ": {"along a": 1.0, "along c": 22, "along b": 26}, "hole_density_of_states_mass_mₑ": 8.8, "effective_density_of_valence_states_at_300_K_per_cm3": 6.5e+20, "distance_to_the_next_valence_band_of_its_spin_eV": 0.0}, "ground_state": {"method": "r²SCAN+U", "program": "dft", "energy_above_hull_meV_per_atom": 0, "magnetic_order": "antiferromagnetic"}, "notes_on_the_results": {"notes": ["Electrons: 2.58 mₑ along b, 6.49 along c and over 1600 along a, with a harmonic mean of 5.53. Their density-of-states mass, with all bands and valleys, is 7.30 mₑ. At the edge's own wavevector, the next band of its spin lies 0.30 eV higher. Among the states within 0.1 eV of the edge, that vertical distance falls to about 0.06 eV.", "Two bands of one spin meet at the valence top, to within 5 meV.", "The gap of these bands, 1.51 eV, is well under HSE06's, 3.29, but HSE06 can overstate the gaps of such compounds, so either may be the nearer.", "The magnetic cell is twice as large as the crystal's primitive cell. That folds the bands, so the next band can be the same one, brought from another wavevector."], "on_the_method": {"known_error": "We have no test on magnets or on bands as narrow as its electrons', whose masses depend strongly on the functional and the U, and whose real carriers often hop as small polarons."}}, "run_times": {"this_property": ["r²SCAN+U single point with band energies, 9 runs (44 atoms, 72 k-points, spin-polarised): from 53 s (bands at 2 k-points) to 7.8 min (bands at 160 k-points) on 16 vCPUs (Intel Xeon), summing to 29 min.", "BoltzTraP2, band interpolation and Boltzmann transport (44 atoms, 16 bands, 395 irreducible k-points): 4 s on 4 vCPUs (AMD EPYC).", "Together these used 7.8 vCPU-hours."]}}